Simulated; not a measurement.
{"formula": "TiIr6Al5", "space_group": "Immm", "property": "orbital make-up of the electronic states", "method": {"name": "r²SCAN, with Löwdin's projections of the states", "program": "our DFT code", "known_error": "In our tests on 61 crystals, our DFT code and VASP agreed within 0.05 eV on a centre and 1 point on a share nine times in ten, but another choice of orbitals often changes a share by 10 to 60% of itself, and typically moves a centre by 0.1 eV, or by 0.3 for an early metal's d and 0.7 for a metal's p."}, "notes": ["Our DFT code projects the states on free atoms' orbitals, made orthogonal by Löwdin's method, and our own script averages over energy, so counts and shares are approximate.", "A shell's centre is the mean energy of the middle 80% of its filled states, over all its element's atoms, and its marks are the means around their 10% and 90% points. Its count includes its share of the bonds, so a formally empty shell has one too.", "Energies are from the Fermi level, and states are counted down to −12 eV, or −17 for Ti 3d and Al 3p. A shell may have gaps between its marks, so its centre is a mean and needn't be a level. Weight in a distant band can pull a mark far out, and the centre too.", "Densities of states are of both spins, and are converged to about 5%, except beside narrow peaks and in dips. Those at the Fermi level are averaged over about 0.1 eV, so beside a steep edge they take in its tail.", "The rest of the states lies in shells that aren't named, such as most elements' outer s, or in no orbital, as between the atoms. Most metals' empty p shells aren't projected on, so their neighbours' counts and shares take in part of that weight.", "These states are calculated without spin–orbit coupling, which would split Ir 5d."], "values": {"filled_shells": {"Ti 3d": {"electrons_per_atom": 2.8, "centre_eV": -3.76, "lower_mark_eV": -6.5, "upper_mark_eV": -1.0}, "Ir 5d": {"electrons_per_atom": 8.1, "centre_eV": -3.92, "lower_mark_eV": -6.5, "upper_mark_eV": -1.9}, "Al 3p": {"electrons_per_atom": 2.2, "centre_eV": -5.33, "lower_mark_eV": -9.0, "upper_mark_eV": -2.0}}, "states_at_the_fermi_level_per_eV_per_atom": 0.25, "mean_states_per_eV_per_atom_in_ranges_from_the_fermi_level": {"−1.5 to 0 eV": 0.21, "−0.3 to 0 eV": 0.3, "0 to 0.3 eV": 0.25, "0 to 1.5 eV": 0.61}, "shares_at_the_fermi_level_percent": {"Ir 5d": 65, "Al 3p": 13, "Ti 3d": 9, "the rest": 14}, "states_at_the_fermi_level_per_eV_per_atom_of_its_element": {"Ti 3d": 0.26, "Ir 5d": 0.32, "Al 3p": 0.076}}, "structure": {"cell": {"a": 4.172, "b": 6.302, "c": 12.517}, "sites": [["Ti", "2a", 0, 0, 0], ["Ir", "4h", 0, 0.2458, 0.5], ["Ir", "8l", 0, 0.252, 0.167], ["Al", "2d", 0.5, 0, 0.5], ["Al", "4i", 0, 0, 0.3326], ["Al", "4j", 0.5, 0, 0.1664]], "relaxed_in": "r²SCAN", "starting_structure": "a calculated one from the Alexandria database"}, "ground_state": {"method": "r²SCAN", "program": "our DFT code", "energy_above_hull_meV_per_atom": 21, "magnetic_order": "none"}, "notes_on_the_results": {"notes": ["Within 1.5 eV of the Fermi level the density of states, per eV and atom and averaged over about 0.1 eV, is highest (1.07) at +0.95 eV. Within 1.5 eV of the Fermi level it is lowest (0.13) at −0.60 eV."]}, "run_times": {"this_property": ["Our DFT code, r²SCAN single point with density of states (12 atoms, 9×9×9 k-mesh, 17×17×17 k-mesh for the density of states): 48 s on 16 vCPUs (AMD EPYC)."]}}